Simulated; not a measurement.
{"formula": "K2AgCoF6", "space_group": "Immm", "property": "Bader charges", "method": {"name": "r²SCAN+U (U = 2.3 eV on Co), with Bader's analysis of the density", "program": "our DFT code", "known_error": "In our tests on over 100 crystals, our DFT code's and VASP's mean charges of an element differed by 0.01 e in the median, and by about 0.3 e at most, in perchlorates, where our DFT code's match a calculation with all the electrons."}, "notes": ["A Bader charge is not an oxidation state: in a salt it's usually smaller, and in an alloy it also counts how the atoms share the space.", "Our own script averages the atoms' charges, and gives any maximum of the density on a bond between two like atoms of a non-metal or metalloid to those atoms.", "The remaining notes are on the crystal's structure and ground state.", "In our tests on five chlorides and bromides, the gap in r²SCAN with a U was up to 1.5 eV too narrow. We have tested no fluoride, whose gap may be several eV too narrow.", "r²SCAN+U can choose the wrong magnetic order, or give one to a crystal that really has none.", "With a U, an order of the d orbitals can distort a crystal far more than it really does."], "caution": "The crystal's structure or ground state is in some doubt; see the notes after the results.", "values": {"mean_charges_e": {"K": 0.91, "Ag": 0.86, "Co": 1.93, "F": -0.77}, "mean_basin_volumes_Å3": {"K": 20.1, "Ag": 17.3, "Co": 7.2, "F": 14.8}}, "structure": {"cell": {"a": 5.991, "b": 6.023, "c": 8.5}, "sites": [["K", "4i", 0, 0, 0.2483], ["Ag", "2b", 0, 0.5, 0.5], ["Co", "2d", 0.5, 0, 0.5], ["F", "4j", 0.5, 0, 0.271], ["F", "8n", 0.2213, 0.2718, 0]], "relaxed_in": "r²SCAN+U (U = 2.3 eV on Co)", "starting_structure": "a guess, made by putting other elements into a known structure and scaling its cell"}, "ground_state": {"method": "r²SCAN+U", "program": "our DFT code", "energy_above_hull_meV_per_atom": 12, "magnetic_order": "antiferromagnetic"}, "notes_on_the_results": {"notes": ["The remaining notes are on the crystal's structure and ground state.", "The crystal's structure is within 0.1 Å of space group Fm-3m.", "The crystal's relaxation began in space group Fm-3m with 10 atoms in the primitive cell, and didn't keep that symmetry.", "Another structure of this formula, one from OQMD in space group P-1, lies 10 meV per atom below the crystal."]}, "run_times": {"this_property": ["Our DFT code, r²SCAN+U single point with Bader charges (20 atoms, 144 k-points, spin-polarised): 48 s on 16 vCPUs (Intel Xeon)."]}}